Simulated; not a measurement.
{"formula": "KY(TeO3)2", "space_group": "Pnma", "property": "relaxed structure and ground state", "method": {"name": "r²SCAN0", "program": "dft", "in_general": "The crystal is relaxed with density functional theory in a plane-wave PAW code, using r²SCAN0, a hybrid of r²SCAN with a quarter of exact exchange, with spin. DFT starts from a learned potential's guess (PET-MAD or PET-OMat) where that lies near the starting structure, and from the starting structure too where the guess goes far. A few collinear magnetic orders are tried wherever a moment survives, and the relaxation keeps the starting symmetry unless such an order lowers it. All this is at 0 K, for perfectly ordered crystals, without zero-point energy, spin–orbit coupling, a Hubbard U or long-range dispersion forces. Here r²SCAN relaxes each crystal first and searches its magnetic orders. r²SCAN0 then relaxes it again on a coarser k-mesh, and its energy is corrected to the usual mesh by the change that r²SCAN shows between the two. In HSE06, where we tested it, that leaves an error of about 2 meV per atom in an insulator, and up to 20 in a metal. Where both functionals give a crystal no moments and a gap of over 0.15 eV, and r²SCAN shows that the coarser mesh displaces its structure, that is corrected in the same way."}, "structure": {"cell": {"a": 13.595, "b": 5.978, "c": 8.564}, "sites": [["K", "4c", 0.127, 0.25, 0.0009], ["Y", "4c", 0.4083, 0.25, 0.7889], ["Te", "4c", 0.1981, 0.25, 0.5071], ["Te", "4c", 0.4217, 0.25, 0.2202], ["O", "4c", 0.3311, 0.25, 0.5542], ["O", "4c", 0.479, 0.25, 0.0249], ["O", "8d", 0.0092, 0.5148, 0.8055], ["O", "8d", 0.2005, 0.0115, 0.3708]], "relaxed_in": "r²SCAN0", "starting_structure": "a measured one from the Crystallography Open Database", "before_relaxation": {"space_group": "Pnma", "cell": {"a": 13.563, "b": 5.991, "c": 8.56}, "sites": [["K", "4c", 0.1296, 0.25, 0.0043], ["Y", "4c", 0.409, 0.25, 0.7878], ["Te", "4c", 0.197, 0.25, 0.5042], ["Te", "4c", 0.4202, 0.25, 0.2213], ["O", "4c", 0.3311, 0.25, 0.5528], ["O", "4c", 0.4783, 0.25, 0.0248], ["O", "8d", 0.0104, 0.5127, 0.8066], ["O", "8d", 0.2007, 0.0116, 0.3676]]}}, "values": {"volume_Å3_per_atom": 17.4, "density_g_per_cm3": 4.57, "formation_energy_eV_per_atom": -2.02, "band_gap_eV": 5.27, "least_direct_gap_eV": 5.27, "magnetic_order": "none"}, "measured": ["Measured at 298 K: a = 13.563 Å, b = 5.991 Å and c = 8.560 Å (Kim et al., Inorganic Chemistry, 2014; COD 4341954). The relaxed volume is 0.1% larger. In the measured cell, the relaxed fractional coordinates put every atom within 0.05 Å of its measured place."], "notes_on_the_results": {"notes": ["Relaxed KY(TeO₃)₂: space group Pnma, 40 atoms in the primitive cell, 17.40 Å³ per atom, 4.57 g/cm³", "Neighbours: K has 8 O at 2.81 to 3.08 Å [2 more O at 3.61 Å]. Y has 6 O at 2.24 to 2.27 Å [YO₆ octahedron, angles 87 to 94°]. Te1 and Te2 have 3 O at 1.84 to 1.85 Å [TeO₃ trigonal pyramid]. O1 and O3 have 1 Te at 1.84 to 1.85 Å, 1 Y at 2.25 to 2.27 Å and 2 K at 2.81 to 3.08 Å. O2 has 1 Te at 1.85 Å and 1 Y at 2.24 Å. O4 has 1 Te at 1.84 Å, 1 Y at 2.26 Å and 1 K at 3.03 Å. The shortest K–Y distance is 3.87 Å.", "Formation energy: −2.020 eV per atom, from bcc K (space group Im-3m), hcp Y (space group P6_3/mmc, antiferromagnetic in the lowest state that our search found in r²SCAN0, unlike the real metal), trigonal Te (space group P3_121) and O₂ molecules.", "Magnetism: no moments.", "r²SCAN had relaxed the crystal to 17.61 Å³ per atom.", "Band gap (r²SCAN0): 5.27 eV, direct, at Γ. On this structure r²SCAN's gap is 3.54 eV, and direct."]}, "run_times": {"this_calculation": ["The learned potential PET-MAD, first guess at the structure, which DFT may not use (40 atoms): 13 s on 4 vCPUs (AMD EPYC).", "r²SCAN single point, 3 runs (40 atoms): from 9 s to 12 s (both of those: 60 k-points) on 16 vCPUs (AMD EPYC), summing to 33 s.", "r²SCAN single point (40 atoms, 6 k-points): 15 s on 4 vCPUs (AMD EPYC).", "r²SCAN relaxation (40 atoms, 18 k-points, 7 steps): 14 s on 16 vCPUs (AMD EPYC).", "r²SCAN0 relaxation (40 atoms, 6 k-points, 6 steps): 2.3 min on 16 vCPUs (AMD EPYC).", "r²SCAN single point with band energies, 2 runs (40 atoms, 18 k-points): 7 s (bands at 7 k-points) and 32 s (bands at 80 k-points) on 16 vCPUs.", "r²SCAN0 single point (40 atoms, 8 k-points): 54 s on 16 vCPUs (AMD EPYC).", "Together these used 77 vCPU-minutes."]}}